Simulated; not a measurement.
{"material": "amorphous Ge₃₀Se₃₆Te₃₄", "family": "selector and phase-change alloys", "design": {"base": "Ge", "second": "Se", "second_percent": 36, "third": "Te", "third_percent": 34, "fourth": null, "fourth_percent": 0}, "nominal_atomic_percent": {"Ge": 30.0, "Se": 36.0, "Te": 34.0}, "method": "A learned potential (a NEP) cooled 6 melts of about 100 atoms (starting temperature 1200 K) at 0.7 K/ps, under 0.3 GPa, and another, PET-MAD, annealed them. r²SCAN+rVV10 then relaxed each glass's atoms and volume at 0 K. The melts were cooled under a load, which was chosen to bring six trial glasses near their measured densities. So fast a quench leaves more disorder than a real glass has, and the composition may really crystallise or unmix. VASP then calculated the cells in r²SCAN+rVV10 at one k-point, without spin. A cell counts as relaxed if no force is over 0.15 eV/Å. A learned potential proposes how the ions follow a strain or a field, and directions in which it slides are pinned. That can leave one cell's modulus a fifth too high. The moduli are Voigt's averages, an upper bound. Neighbours are counted within 0.4 Å of the sum of their covalent radii but not across four-membered rings, and their means are over the atoms. The mean bond length averages each kind of bond's median. The formation energy is from the elements' crystals and molecules, whose runs had their own cutoff and k-meshes, with no correction. The electrons' responses are plain r²SCAN's. The spectrum is of independent electrons on a finer mesh, with the empty bands raised by HSE06's shift. Tauc's line is fitted where α is 100,000 to 400,000 per cm. The index is at 1550 nm, from that spectrum alone. The index leaves out the defects' absorption, below the Tauc gap or under 0.25 eV in r²SCAN. A nearly gapless cell's index can be a fifth from the others'.", "check_against_measurements": {"summary": "Against measurements on chalcogenide films and glasses, this method's mean error, and its root-mean-square error in a change, were: density 3% low and 4% (32 cases, and 1 with no value); Young's modulus 14% low and 20% (32 cases); index 7% high and 11% (18 cases); dielectric constant κ 4% high and 24% (8 cases, and 2 with no value); Tauc gap 22% low and 29% (27 cases). Over amorphous materials of all sorts, they were 1% high and 2% for 50 bond lengths, and 1% high and 13% for 53 coordination numbers. Between like materials the Tauc gap did no better than predicting no change. There were too few cases to judge dielectric constant κ. No formation energy or thermal conductivity was compared.", "properties": {"density": {"bar": "met", "least_change_taken_as_resolved": "10%"}, "Young's modulus": {"bar": "missed, with an error in a change of 20%, against a bar of 13% and 44% for predicting no change", "least_change_taken_as_resolved": "22%"}, "refractive index": {"bar": "missed, with an error in a change of 11%, against a bar of 3.5% and 22% for predicting no change", "least_change_taken_as_resolved": "13%"}, "mean bond length": {"bar": "missed, with an error in a change of 2.7% among films, against a bar of 2% and 22% for predicting no change", "least_change_taken_as_resolved": "4%"}, "mean coordination number": {"bar": "missed, with an error in a change of 13% (15% among films), against a bar of 10% and 69% for predicting no change", "least_change_taken_as_resolved": "17%"}}, "failed": {"Tauc gap, between like materials": "an error in a change of 29%, against a bar of 9% and 24% for predicting no change"}}, "remarks": ["Tauc's line is fitted to the cells' mean r²SCAN spectrum of independent electrons, raised by that much, where α is 100,000 to 400,000 cm⁻¹."], "density_g_per_cm3": {"mean": 4.77, "standard_error": 0.027, "cells": 6}, "youngs_modulus_gpa": {"mean": 17.856, "standard_error": 1.227, "cells": 6}, "refractive_index": {"mean": 3.214, "standard_error": 0.048, "cells": 4}, "static_dielectric_constant": {"mean": 15.135, "standard_error": 1.325, "cells": 3}, "tauc_gap_ev": {"mean": 0.989, "standard_error": 0.05, "cells": 4}, "mean_coordination": {"mean": 2.617, "standard_error": 0.01, "cells": 6}, "mean_bond_length_angstrom": {"mean": 2.511, "standard_error": 0.003, "cells": 6}, "formation_energy_ev_per_atom": {"mean": -0.074, "standard_error": 0.004, "cells": 6}, "reuss_lower_bound_on_youngs_modulus_gpa": 16.165, "neighbours": {"Ge": {"Ge": {"number": 0.122, "median_distance_angstrom": 2.507}, "Se": {"number": 2.339, "median_distance_angstrom": 2.388}, "Te": {"number": 1.389, "median_distance_angstrom": 2.622}}, "Se": {"Ge": {"number": 1.949, "median_distance_angstrom": 2.388}, "Te": {"number": 0.106, "median_distance_angstrom": 2.601}}, "Te": {"Ge": {"number": 1.225, "median_distance_angstrom": 2.622}, "Se": {"number": 0.113, "median_distance_angstrom": 2.601}, "Te": {"number": 0.784, "median_distance_angstrom": 2.79}}}, "spectrum": {"note": "Near and below the gap it includes the defect states that so fast a quench leaves.", "photon_energy_ev": [0.5, 1.0, 1.5, 2.0, 2.5, 3.0, 3.5, 4.0], "epsilon_2": [2.334, 0.631, 3.039, 6.228, 8.496, 8.819, 8.097, 8.075]}, "notes_on_the_results": {"remarks": ["Cell 3 gave no response to a field. Its gap in r²SCAN is under 0.25 eV, which is too narrow for a finite field.", "HSE06's highest filled and lowest empty levels at Γ, which may be a defect's, lie 1.03, 1.06, 0.19, 0.76 eV apart in the cells. It puts the six levels on each side of the gap 0.41 eV further apart, on average, than r²SCAN does.", "The cells' own indices are 3.160, 3.334, 3.242, 3.116, and those cells' mean density is 4.797 g/cm³."]}, "run_times": ["melt and quench on a learned NEP in LAMMPS, and an anneal on PET-MAD-S 1.6, 6 runs (100 atoms): 626 to 1,385 s each on 4 vCPUs (AMD EPYC, Intel Xeon).", "r²SCAN+rVV10 relaxation in VASP, 6 runs (100 atoms): 542 to 1,729 s each on 16 vCPUs (AMD EPYC, Intel Xeon).", "r²SCAN response to a field in VASP, 3 runs (100 atoms): 1,876 to 3,770 s each on 16 vCPUs (AMD EPYC, Intel Xeon).", "r²SCAN+rVV10 force constants in VASP, 3 runs (100 atoms): 477 to 847 s each on 16 vCPUs (AMD EPYC, Intel Xeon).", "r²SCAN+rVV10 elastic constants in VASP, 6 runs (100 atoms): 662 to 1,584 s each on 16 vCPUs (AMD EPYC, Intel Xeon).", "HSE06 levels in VASP, 4 runs (100 atoms): 168 to 260 s each on 16 vCPUs (Intel Xeon).", "r²SCAN optical spectrum in VASP, 4 runs (100 atoms): 506 to 596 s each on 16 vCPUs (AMD EPYC, Intel Xeon).", "r²SCAN response to a field in VASP, with no result: 194 s on 16 vCPUs (AMD EPYC)."]}